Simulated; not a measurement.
{"formula": "Bi2MgAlO6", "space_group": "P2_1/c", "property": "band gap", "method": {"name": "HSE06, without phonons or spin–orbit coupling", "program": "dft", "known_error": "In our tests HSE06 and r²SCAN disagreed on which magnets are half-metals, as on Co₂MnSi and Co₂FeSi, and we have no test of one spin's gap against measurement."}, "notes": ["HSE06 exaggerates a metal's splitting of the spins, and can make a half-metal of one that really has no such gap, or no moments.", "The calculation keeps the crystal's symmetry, so it could miss a gap that needs orbitals or charges to order, or atoms to pair.", "The remaining notes are on the crystal's structure and ground state.", "Without a U, r²SCAN can turn an insulating oxide or halide with moments into a metal.", "r²SCAN can give a metal moments that are too large, or that the real one lacks, and can choose the wrong order."], "caution": "Some of these results are doubtful; see the notes after them.", "structure": {"cell": {"a": 5.333, "b": 5.59, "c": 9.29, "beta": 124.73}, "sites": [["Bi", "4e", 0.2399, 0.053, 0.7489], ["Mg", "2a", 0, 0, 0], ["Al", "2d", 0.5, 0, 0.5], ["O", "4e", 0.1586, 0.1847, 0.455], ["O", "4e", 0.2707, 0.7082, 0.4511], ["O", "4e", 0.3595, 0.033, 0.2602]], "relaxed_in": "r²SCAN", "starting_structure": "a calculated one from the Alexandria database"}, "values": {"band_gap_eV": 0.0, "gap_of_one_spin_eV": 4.31, "sizes_of_the_largest_moments_within_atomic_spheres_μB": {"O": 0.14}}, "ground_state": {"method": "r²SCAN", "program": "dft", "energy_above_hull_meV_per_atom": 92, "band_gap_eV": 0.0, "band_gap_with_spin_orbit_eV": 0.0, "magnetic_order": "ferromagnetic", "kind_of_order_is_decided_in_this_method": false}, "notes_on_the_results": {"notes": ["It is a half-metal in HSE06: the majority spin has a gap of 4.31 eV, with the Fermi level about 0.1 eV above the gap's lower edge.", "In r²SCAN it isn't a half-metal.", "HSE06's run for the gap ends with other moments than the ground state's: the net moment per formula unit goes from 0.58 to 1.00 μB.", "The remaining notes are on the crystal's structure and ground state.", "The magnetic order is undecided, since the lowest states are too close to rank with confidence.", "By the formula's charges, its Bi has a partly filled s shell, so in the real crystal those ions may split into two valences, and have no moments. In our tests the lowest forms of BaBiO₃, SrBiO₃ and BiO₂ had two Bi sites and no moments."]}, "run_times": {"this_property": ["HSE06 single point with band energies (20 atoms, 64 k-points, bands at 9 k-points, spin-polarised): 95 s on 16 vCPUs (AMD EPYC)."]}}